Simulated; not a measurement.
{"formula": "LaMoN3", "space_group": "P2_1/m", "property": "orbital make-up of the electronic states", "method": {"name": "r²SCAN, with Löwdin's projections of the states", "program": "our DFT code", "known_error": "In our tests on 61 crystals, our DFT code and VASP agreed within 0.05 eV on a centre and 1 point on a share nine times in ten, but another choice of orbitals often changes a share by 10 to 60% of itself, and typically moves a centre by 0.1 eV, or by 0.3 for an early metal's d and 0.7 for a metal's p."}, "notes": ["Our DFT code projects the states on free atoms' orbitals, made orthogonal by Löwdin's method, and our own script averages over energy, so counts and shares are approximate.", "A shell's centre is the mean energy of the middle 80% of its filled states, over all its element's atoms, and its marks are the means around their 10% and 90% points. Its count includes its share of the bonds, so a formally empty shell has one too.", "What a shell has below the lowest energy that is counted, as in the 2s bands of N, O and F, is left out, so its count can be short.", "Energies are from the valence-band top, and states are counted down to −12 eV. A shell may have gaps between its marks, so its centre is a mean and needn't be a level. Weight in a distant band can pull a mark far out, and the centre too.", "The shares of the highest filled and the lowest empty state are means over any states that are degenerate with them. Those within 0.3 eV can differ, since a flatter band nearby can outweigh that state.", "The rest of the states lies in shells that aren't named, such as most elements' outer s, or in no orbital, as between the atoms. Most metals' empty p shells aren't projected on, so their neighbours' counts and shares take in part of that weight.", "The d shell of La is wide enough to take in part of the neighbours' states, so its weight in the filled states can be too high.", "The f shell of La is empty in the free atom, so its count is mixed in from other states, and its weight in the filled states depends much on the projection.", "r²SCAN puts the empty f levels of La too low, so their share of the lowest empty states can be too high.", "The remaining notes are on the crystal's structure and ground state.", "The gap in r²SCAN is typically 20 to 30% too narrow, by our tests."], "structure": {"cell": {"a": 5.816, "b": 3.893, "c": 7.88, "beta": 109.04}, "sites": [["La", "2e", 0.2452, 0.25, 0.191], ["Mo", "2e", 0.1437, 0.25, 0.6679], ["N", "2e", 0.0403, 0.25, 0.865], ["N", "2e", 0.4653, 0.25, 0.734], ["N", "2e", 0.9753, 0.25, 0.3901]], "relaxed_in": "r²SCAN", "starting_structure": "a calculated one from the Materials Project"}, "values": {"filled_shells": {"La 5d": {"electrons_per_atom": 1.3, "centre_eV": -2.57, "lower_mark_eV": -4.1, "upper_mark_eV": -0.9}, "La 4f": {"electrons_per_atom": 0.2, "centre_eV": -1.48, "lower_mark_eV": -3.6, "upper_mark_eV": -0.4}, "Mo 4d": {"electrons_per_atom": 3.8, "centre_eV": -3.71, "lower_mark_eV": -5.0, "upper_mark_eV": -2.0}, "N 2p": {"electrons_per_atom": 3.9, "centre_eV": -2.27, "lower_mark_eV": -4.4, "upper_mark_eV": -0.5}}, "shares_within_0.3_eV_of_the_valence_band_top_percent": {"N 2p": 88, "Mo 4d": 3, "La 5d": 3, "La 4f": 3, "the rest": 4}, "shares_within_0.3_eV_of_the_conduction_band_bottom_percent": {"Mo 4d": 64, "N 2p": 17, "La 5d": 14, "La 4f": 3, "the rest": 2}, "shares_of_the_highest_filled_state_percent": {"N 2p": 87, "Mo 4d": 3, "La 4f": 3, "La 5d": 3, "the rest": 4}, "shares_of_the_lowest_empty_state_percent": {"Mo 4d": 66, "La 5d": 16, "N 2p": 15, "La 4f": 3, "the rest": 1}}, "ground_state": {"method": "r²SCAN", "program": "our DFT code", "energy_above_hull_meV_per_atom": 31, "magnetic_order": "none"}, "notes_on_the_results": {"notes": ["The remaining notes are on the crystal's structure and ground state.", "The crystal lies 31 meV per atom above another structure of this formula, one from the Materials Project in space group C2/c."]}, "run_times": {"this_property": ["Our DFT code, r²SCAN single point with density of states (10 atoms, 140 k-points, 1,120-point k-mesh for the density of states): 23 s on 16 vCPUs (AMD EPYC)."]}}